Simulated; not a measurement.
{"formula": "Cu10Te4S13", "space_group": "Cm", "property": "elastic stiffness", "method": {"name": "r²SCAN, from the stresses under strains of about 1% with the atoms relaxed, at 0 K", "program": "dft", "known_error": "In our tests of r²SCAN on semiconductors and insulators without moments, the bulk modulus was typically 6% from the measured one (167 crystals), and the shear modulus 4%, mostly too high (57)."}, "notes": ["The constants are the independent ones, in Voigt's notation, with x along a and y in the plane of a and b.", "The first three moduli are a polycrystal's, as Hill's means of Reuss's and Voigt's bounds, and they give the sound speeds and the Debye temperature. The hydrostatic bulk modulus is a single crystal's, in the limit of zero pressure. The minimum conductivity is Cahill's estimate of what vibrations alone would carry in the same solid fully disordered, at high temperature, and isn't the crystal's.", "An elastically stable crystal can still have unstable vibrations.", "The values leave out spin–orbit coupling.", "The remaining notes are on the crystal's structure and ground state.", "r²SCAN puts Cu's and Ag's filled d levels too high, so such a compound's gap is typically 0.6 to 1.1 eV too narrow, and can close."], "values": {"bulk_modulus_GPa": 44.4, "shear_modulus_GPa": 22.2, "young_modulus_GPa": 57.1, "poisson_ratio": 0.29, "elastically_stable": true, "elastic_constants_GPa": {"C11": 82.6, "C12": 37.4, "C13": 35.2, "C22": 78.1, "C23": 17.0, "C33": 68.6, "C44": 13.3, "C55": 28.9, "C66": 28.7, "C15": 0.5, "C25": 5.7, "C35": 0.1, "C46": -1.8}, "density_g_per_cm3": 4.76, "hydrostatic_bulk_modulus_GPa": 43.4, "bulk_modulus_bounds_GPa": [43.4, 45.4], "shear_modulus_bounds_GPa": [20.9, 23.5], "universal_anisotropy_index": 0.65, "bulk_over_shear_modulus": 2.0, "young_moduli_along_x_y_z_GPa": [53.3, 60.1, 53.6], "linear_compressibilities_along_x_y_z_per_TPa": [3.59, 8.93, 10.5], "longitudinal_sound_speed_km_per_s": 3.94, "transverse_sound_speed_km_per_s": 2.16, "mean_sound_speed_km_per_s": 2.41, "debye_temperature_K": 263, "minimum_lattice_thermal_conductivity_W_per_m_K": 0.62}, "structure": {"cell": {"a": 10.142, "b": 14.619, "c": 8.914, "beta": 124.49}, "sites": [["Cu", "2a", 0, 0, 0], ["Cu", "2a", 0.4311, 0, 0.9897], ["Cu", "4b", 0.0952, 0.3742, 0.7456], ["Cu", "4b", 0.2147, 0.2545, 0.4976], ["Cu", "4b", 0.3305, 0.1098, 0.2265], ["Cu", "4b", 0.3356, 0.3747, 0.2451], ["Te", "2a", 0.2112, 0, 0.5283], ["Te", "2a", 0.6991, 0, 0.4696], ["Te", "4b", 0.4698, 0.2646, 0.9831], ["S", "2a", 0.2286, 0, 0.02], ["S", "2a", 0.7419, 0, 0.7711], ["S", "2a", 0.9631, 0, 0.2229], ["S", "4b", 0.0781, 0.3867, 0.9921], ["S", "4b", 0.1995, 0.2363, 0.7438], ["S", "4b", 0.3419, 0.1263, 0.4807], ["S", "4b", 0.3693, 0.3747, 0.5203], ["S", "4b", 0.453, 0.2401, 0.2453]], "relaxed_in": "r²SCAN", "starting_structure": "a calculated one from the Open Quantum Materials Database"}, "ground_state": {"method": "r²SCAN", "program": "dft", "energy_above_hull_meV_per_atom": 19, "magnetic_order": "none"}, "run_times": {"this_property": ["r²SCAN relaxation in a fixed cell for the elastic constants, 9 runs (27 atoms, 96 k-points): from 73 s (3 steps) to 6.2 min (5 steps) on 16 vCPUs (Intel Xeon), summing to 31 min.", "r²SCAN single point for the elastic constants (27 atoms, 96 k-points): 48 s on 16 vCPUs (Intel Xeon).", "Together these used 8.5 vCPU-hours."]}}